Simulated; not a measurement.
{"formula": "CrNbO4", "space_group": "C2/m", "property": "surface energy and band edges", "of": {"face": "(0 0 1)", "termination": "2 O, with Cr at 0.25 Å beneath it as cut"}, "method": {"name": "r²SCAN+U (U = 1 eV on Cr) on a slab, with HSE06 for the band edges that are marked so", "program": "dft", "known_error": "Magnets with a gap are untested, and on ten faces of other crystals ionisation energies were on average 0.8 eV too low in r²SCAN and 0.4 eV off in HSE06, and up to 1.7 and 1.1 too low. No slab in those tests had a U."}, "notes": ["The slab was started in the crystal's magnetic order, and no other was tried at the face.", "The band edges are the crystal's own, and leave out the face's states in the gap.", "The moments are sizes, for each element's outermost atoms, however deep those lie. Each is within a sphere whose radius is about 0.4 of its atom's shortest bond, so a change in that bond at the face changes the value by that alone.", "The cut breaks 8.4 Cr–O (2.03 Å) and 8.4 Nb–O (2.32 Å) bonds per nm², for the two new faces together.", "With a U, the d or f electrons at a face may have several states, and no other was sought.", "The slab is bare and stoichiometric. A learned potential (PET-OMat) chose its cut and starting positions, from which r²SCAN+U relaxed it, with its middle held. A reconstruction may have been missed.", "The remaining notes are on the crystal's structure and ground state.", "In our tests on oxides, the gap in r²SCAN with a U missed measured ones by 0.5 eV on average, and was about as often too wide as too narrow.", "r²SCAN+U can choose the wrong magnetic order, or give one to a crystal that really has none."], "structure": {"cell": {"a": 12.337, "b": 3.871, "c": 6.605, "beta": 107.78}, "sites": [["Cr", "4i", 0.204, 0, 0.32], ["Nb", "4i", 0.1044, 0, 0.7305], ["O", "4i", 0.0545, 0, 0.3624], ["O", "4i", 0.1423, 0, 0.0143], ["O", "4i", 0.2606, 0, 0.643], ["O", "4i", 0.3631, 0, 0.3008]], "relaxed_in": "r²SCAN+U (U = 1 eV on Cr)", "starting_structure": "a calculated one from the Open Quantum Materials Database", "slab": {"atoms": 48, "thickness_A": 25.2, "surface_cell": {"a": 3.87, "b": 6.47, "gamma": 107.4}}}, "values": {"surface_energy_J_per_m2": 1.0, "ionisation_energy_eV": 6.06, "electron_affinity_eV": 3.57, "ionisation_energy_hse06_eV": 6.93, "electron_affinity_hse06_eV": 3.27, "gap_at_face_eV": 2.01, "filled_surface_states_above_valence_top_eV": 0.48, "tensile_surface_stress_averaged_over_directions_N_per_m": 3.6, "outer_atoms_move_out_from_slab_middle_A": {"O": -0.01}, "moment_within_spheres_of_topmost_atoms_μB": {"Cr": 2.35}, "their_moment_within_spheres_in_the_crystal_μB": {"Cr": 2.38}}, "ground_state": {"method": "r²SCAN+U", "program": "dft", "energy_above_hull_meV_per_atom": 0, "magnetic_order": "antiferromagnetic"}, "run_times": {"this_property": ["The learned potential PET-OMat, first guess at the structure, which DFT may not use (24 atoms): 11 s on 4 vCPUs (AMD EPYC).", "The learned potential PET-OMat, screening and relaxations of candidate slabs, 5 runs: from 8 s (at most 96 atoms) to 9.4 min (at most 96 atoms, 12 faces) on 16 vCPUs (AMD EPYC), summing to 16 min.", "r²SCAN+U relaxation in a fixed cell, 6 runs (spin-polarised, cell with vacuum): from 11 s (24 atoms, 15 k-points, 4 steps) to 6.3 min (216 atoms, 4 k-points, 7 steps) on 16 vCPUs (AMD EPYC), summing to 14 min.", "r²SCAN+U single point, 11 runs (spin-polarised): from 14 s (24 atoms, 56 k-points) to 3.3 min (216 atoms, 4 k-points, cell with vacuum) on 16 vCPUs (AMD EPYC), summing to 11 min.", "r²SCAN+U single point (24 atoms, 8 k-points, spin-polarised, cell with vacuum): 30 s on 4 vCPUs (Intel Xeon).", "r²SCAN+U single point with band energies, 4 runs (spin-polarised): from 9 s (24 atoms, 36 k-points, bands at 1 k-point) to 9.6 min (216 atoms, 4 k-points, bands at 14 k-points, cell with vacuum) on 16 vCPUs (AMD EPYC), summing to 15 min.", "HSE06 single point with band energies (24 atoms, 36 k-points, bands at 4 k-points, spin-polarised): 56 s on 16 vCPUs (AMD EPYC).", "HSE06 single point, 3 runs (spin-polarised, cell with vacuum): from 52 s (24 atoms, 8 k-points) to 4.3 min (144 atoms, 1 k-point) on 16 vCPUs (AMD EPYC), summing to 7.2 min.", "Together these used 17 vCPU-hours.", "These runs were for 3 cuts of its faces together."]}}